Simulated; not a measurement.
{"material": "amorphous Sn₀.₉Zr₀.₁O₂ on AlGaAs₂", "family": "amorphous insulators on silicon, germanium and other cubic channels", "design": {"channel": "AlGaAs2", "host": "Sn", "guest": "Zr", "share": 0.1, "nitrogen": 0}, "what": "one cell of amorphous Sn₀.₉Zr₀.₁O₂", "formula": "Sn33Zr4O74", "method": "Quenched from the melt with the learned potential PET-MAD, which also gave the vibrations, and relaxed with its cell in r²SCAN (our DFT code). The gap with vibrations is from one snapshot, so its difference from the gap at rest is noisy. A gap is at Γ. It passes over one filled level for every 20 anions, and up to as many empty ones that are spread over fewer than ten atoms. The optical permittivity is from r²SCAN in VASP.", "check_against_measurements": {"summary": "This method failed its check, against internal photoemission from one group on 12 channels and photoemission from seven groups on silicon. Between channels, a change in the insulator's conduction edge over the channel's valence edge was 0.68 eV off (root mean square), where 0.5 was allowed and predicting no change gives 0.70. A change of insulator was 0.69 eV off for electrons, against 0.64, and 0.87 for holes, against 0.92. Without silica, both were about twice as far off as predicting no change. Against internal photoemission, the conduction edges of insulators other than silica lay 0.5 eV too low on silicon, on average, and 0.5 eV too high on germanium. Barriers for holes were 0.7 eV too high on average, and Al₂O₃'s and HfO₂'s on silicon 0.9 to 2.3 eV too high. Nine of the alloy channels weren't compared, SiGe among them. The channel's gap, which the barrier for electrons subtracts, is unchecked, as are the density, the permittivity and the bonds.", "properties": {}}, "caveats": ["By our own rule, a cell is partly crystallised if its cations' strongest Bragg peak is over half a perfect crystal's. Glassy ones have 0.15 to 0.4 of it, and some lie between.", "The hybrid's gaps of these glasses can miss those of real films by about 2 eV either way. Silica's is 9.9 eV against a measured 8.9 (Afanas'ev and Stesmans, 2000)."], "quench_ps": 14.1, "partly_crystallised": false, "density_g_cm3": 5.95, "optical_permittivity_zz": 3.993, "gap_ev": {"r2scan": 1.849, "hse06": 2.88, "dielectric_dependent_pbe0": 3.618, "dielectric_dependent_pbe0_with_vibrations": 3.312}, "cations": {"Sn": {"anions_around": 5.667, "median_bond_angstrom": 2.058}, "Zr": {"anions_around": 6.5, "median_bond_angstrom": 2.154}}, "largest_force_left_ev_angstrom": 0.027, "structure_from_learned_potential": {"lattice_angstrom": [[11.569, 0.0, 0.0], [0.0, 11.569, 0.0], [0.0, 0.0, 11.569]], "sites_fractional": [["O", 0.9911, 0.8918, 0.046], ["Sn", 0.631, 0.8058, 0.5794], ["O", 0.862, 0.6917, 0.0716], ["O", 0.0786, 0.616, 0.0464], ["Sn", 0.688, 0.4414, 0.0267], ["O", 0.4316, 0.7932, 0.3465], ["Sn", 0.7785, 0.0187, 0.4242], ["O", 0.6424, 0.3736, 0.3171], ["O", 0.6412, 0.361, 0.604], ["Sn", 0.4857, 0.097, 0.4166], ["O", 0.6762, 0.646, 0.4967], ["O", 0.651, 0.8989, 0.4297], ["O", 0.8953, 0.2771, 0.3622], ["Sn", 0.0184, 0.1571, 0.3286], ["O", 0.8862, 0.4795, 0.5987], ["O", 0.6993, 0.5263, 0.7387], ["O", 0.9924, 0.735, 0.2422], ["Sn", 0.2509, 0.6017, 0.056], ["Sn", 0.8624, 0.6315, 0.5262], ["O", 0.9707, 0.1852, 0.999], ["O", 0.8441, 0.0445, 0.8379], ["Sn", 0.2021, 0.1649, 0.8337], ["Sn", 0.4939, 0.2634, 0.6423], ["O", 0.3467, 0.8598, 0.8078], ["Sn", 0.2959, 0.4056, 0.7951], ["O", 0.9041, 0.6615, 0.8313], ["O", 0.4563, 0.8638, 0.5715], ["O", 0.6652, 0.6091, 0.963], ["Sn", 0.1366, 0.6852, 0.3248], ["Sn", 0.4567, 0.3898, 0.3452], ["O", 0.5866, 0.1965, 0.7766], ["O", 0.6625, 0.1429, 0.3858], ["O", 0.7511, 0.8788, 0.1811], ["O", 0.7488, 0.2827, 0.1019], ["O", 0.1187, 0.0135, 0.8715], ["Zr", 0.9278, 0.5646, 0.1861], ["O", 0.0729, 0.5178, 0.3022], ["Zr", 0.0762, 0.32, 0.0371], ["O", 0.3182, 0.0389, 0.4531], ["Sn", 0.4438, 0.9718, 0.709], ["O", 0.0866, 0.2629, 0.2067], ["Sn", 0.7864, 0.3832, 0.7002], ["Sn", 0.2097, 0.1491, 0.5488], ["O", 0.4318, 0.1942, 0.0764], ["O", 0.8149, 0.0683, 0.5789], ["O", 0.8532, 0.0769, 0.274], ["O", 0.0927, 0.1678, 0.6871], ["Sn", 0.5159, 0.1917, 0.9317], ["Sn", 0.2852, 0.5484, 0.5548], ["O", 0.5244, 0.5141, 0.4413], ["O", 0.4165, 0.6306, 0.615], ["O", 0.954, 0.4291, 0.0843], ["O", 0.9019, 0.8954, 0.3972], ["Sn", 0.7393, 0.681, 0.8041], ["O", 0.011, 0.9263, 0.6739], ["O", 0.6244, 0.6997, 0.2325], ["O", 0.5429, 0.8513, 0.0817], ["O", 0.2032, 0.8573, 0.5923], ["O", 0.2005, 0.5022, 0.6913], ["O", 0.4488, 0.4229, 0.7061], ["O", 0.1605, 0.8576, 0.3694], ["O", 0.3604, 0.2437, 0.8487], ["O", 0.2174, 0.4263, 0.1227], ["Sn", 0.1748, 0.8888, 0.7595], ["O", 0.8365, 0.5782, 0.357], ["O", 0.4772, 0.4733, 0.1912], ["Sn", 0.9231, 0.8958, 0.2146], ["Sn", 0.3184, 0.8483, 0.4577], ["Sn", 0.396, 0.8594, 0.9803], ["O", 0.5419, 0.3666, 0.9783], ["O", 0.2477, 0.6788, 0.457], ["O", 0.0149, 0.7055, 0.4929], ["O", 0.6769, 0.1119, 0.9725], ["O", 0.0616, 0.0585, 0.478], ["O", 0.1926, 0.1674, 0.0147], ["Sn", 0.9371, 0.0862, 0.6929], ["Sn", 0.6821, 0.983, 0.8556], ["Sn", 0.1263, 0.0118, 0.0521], ["Zr", 0.5608, 0.5421, 0.6209], ["O", 0.296, 0.447, 0.4171], ["O", 0.3321, 0.4732, 0.952], ["O", 0.1473, 0.3327, 0.8666], ["O", 0.7748, 0.3722, 0.8914], ["O", 0.7989, 0.7615, 0.6362], ["O", 0.1425, 0.2529, 0.4212], ["O", 0.058, 0.0195, 0.2154], ["O", 0.3746, 0.6931, 0.9864], ["O", 0.1335, 0.7655, 0.8658], ["O", 0.8714, 0.2427, 0.751], ["Sn", 0.1842, 0.3773, 0.2987], ["Sn", 0.0453, 0.8799, 0.5043], ["Sn", 0.7534, 0.2496, 0.2728], ["Sn", 0.6941, 0.7455, 0.073], ["O", 0.502, 0.0936, 0.5923], ["O", 0.2706, 0.9253, 0.0704], ["O", 0.3072, 0.2667, 0.6334], ["O", 0.6227, 0.9359, 0.7035], ["O", 0.5003, 0.0228, 0.2669], ["O", 0.4641, 0.2619, 0.4603], ["Sn", 0.9924, 0.7349, 0.9556], ["Sn", 0.559, 0.8631, 0.2624], ["O", 0.5886, 0.7049, 0.7162], ["O", 0.4962, 0.0022, 0.8861], ["Sn", 0.3901, 0.3615, 0.0886], ["O", 0.7224, 0.826, 0.9128], ["Sn", 0.8192, 0.208, 0.9326], ["Zr", 0.6633, 0.5553, 0.3274], ["O", 0.2791, 0.048, 0.7078], ["O", 0.75, 0.5172, 0.1684], ["O", 0.3392, 0.2962, 0.2561], ["O", 0.2613, 0.6627, 0.2128]]}, "structure_after_r2scan": {"lattice_angstrom": [[11.512, 0.261, 0.195], [0.261, 11.694, 0.131], [0.195, 0.131, 11.342]], "sites_fractional": [["O", 0.9829, 0.8905, 0.0407], ["Sn", 0.6322, 0.8024, 0.58], ["O", 0.8598, 0.6927, 0.0756], ["O", 0.0751, 0.613, 0.0408], ["Sn", 0.6655, 0.4419, 0.0447], ["O", 0.427, 0.8248, 0.3194], ["Sn", 0.7755, 0.0201, 0.4378], ["O", 0.6446, 0.3802, 0.3332], ["O", 0.6658, 0.3646, 0.6082], ["Sn", 0.4798, 0.1115, 0.4161], ["O", 0.6761, 0.641, 0.5047], ["O", 0.6564, 0.8993, 0.4303], ["O", 0.8992, 0.2834, 0.3521], ["Sn", 0.019, 0.1573, 0.3228], ["O", 0.9004, 0.4801, 0.6143], ["O", 0.6958, 0.5259, 0.7478], ["O", 0.9948, 0.7349, 0.2408], ["Sn", 0.2485, 0.5995, 0.0365], ["Sn", 0.8743, 0.6279, 0.5314], ["O", 0.9651, 0.1804, 0.0137], ["O", 0.8438, 0.0325, 0.8531], ["Sn", 0.2022, 0.1672, 0.813], ["Sn", 0.5351, 0.2589, 0.6386], ["O", 0.3466, 0.8617, 0.8108], ["Sn", 0.2929, 0.3953, 0.7789], ["O", 0.9014, 0.6588, 0.832], ["O", 0.4565, 0.8655, 0.5647], ["O", 0.6589, 0.6102, 0.9727], ["Sn", 0.1437, 0.6856, 0.3189], ["Sn", 0.4616, 0.4021, 0.346], ["O", 0.6093, 0.1816, 0.7794], ["O", 0.6595, 0.1535, 0.4142], ["O", 0.7474, 0.8838, 0.179], ["O", 0.732, 0.2797, 0.1139], ["O", 0.1052, 0.0162, 0.8583], ["Zr", 0.9324, 0.5622, 0.1872], ["O", 0.0778, 0.5201, 0.3033], ["Zr", 0.0795, 0.3116, 0.0351], ["O", 0.3166, 0.0499, 0.4454], ["Sn", 0.4427, 0.9692, 0.7076], ["O", 0.1098, 0.2511, 0.204], ["Sn", 0.7988, 0.3877, 0.7204], ["Sn", 0.1973, 0.1517, 0.5445], ["O", 0.4206, 0.1948, 0.0766], ["O", 0.8136, 0.0706, 0.5907], ["O", 0.842, 0.0826, 0.2821], ["O", 0.0757, 0.1629, 0.6809], ["Sn", 0.5119, 0.184, 0.9311], ["Sn", 0.2887, 0.5595, 0.5517], ["O", 0.517, 0.528, 0.4407], ["O", 0.4109, 0.6284, 0.6345], ["O", 0.9624, 0.4226, 0.0965], ["O", 0.9005, 0.895, 0.4007], ["Sn", 0.7344, 0.6784, 0.8094], ["O", 0.0085, 0.9189, 0.6725], ["O", 0.6295, 0.7069, 0.2429], ["O", 0.54, 0.854, 0.0813], ["O", 0.2053, 0.8516, 0.5872], ["O", 0.1987, 0.5092, 0.6876], ["O", 0.4498, 0.4069, 0.6852], ["O", 0.1605, 0.8583, 0.3602], ["O", 0.3681, 0.2352, 0.8375], ["O", 0.2198, 0.4211, 0.1156], ["Sn", 0.1755, 0.8881, 0.7571], ["O", 0.844, 0.5783, 0.3638], ["O", 0.5023, 0.4608, 0.1687], ["Sn", 0.9198, 0.8936, 0.2147], ["Sn", 0.3192, 0.8574, 0.4476], ["Sn", 0.392, 0.8538, 0.9859], ["O", 0.5417, 0.3576, 0.9636], ["O", 0.2702, 0.6849, 0.4398], ["O", 0.0261, 0.7014, 0.4928], ["O", 0.6707, 0.1051, 0.9841], ["O", 0.0629, 0.0564, 0.4683], ["O", 0.192, 0.1571, 0.9959], ["Sn", 0.9333, 0.0772, 0.7072], ["Sn", 0.6791, 0.9867, 0.8531], ["Sn", 0.1102, 0.0141, 0.0392], ["Zr", 0.5598, 0.5438, 0.6278], ["O", 0.294, 0.4525, 0.4171], ["O", 0.3306, 0.4717, 0.9332], ["O", 0.1449, 0.3328, 0.8621], ["O", 0.7773, 0.3765, 0.9104], ["O", 0.8009, 0.7572, 0.6337], ["O", 0.1339, 0.2595, 0.4215], ["O", 0.0455, 0.0188, 0.2087], ["O", 0.3807, 0.6889, 0.9813], ["O", 0.133, 0.7609, 0.8608], ["O", 0.8653, 0.235, 0.7689], ["Sn", 0.1874, 0.3774, 0.2985], ["Sn", 0.046, 0.877, 0.5015], ["Sn", 0.7502, 0.2483, 0.2859], ["Sn", 0.6912, 0.745, 0.0749], ["O", 0.4949, 0.0982, 0.5957], ["O", 0.2525, 0.9167, 0.0639], ["O", 0.2653, 0.2625, 0.6524], ["O", 0.6237, 0.9338, 0.6993], ["O", 0.5257, 0.0459, 0.2655], ["O", 0.4622, 0.2739, 0.4699], ["Sn", 0.987, 0.7358, 0.9511], ["Sn", 0.5739, 0.8816, 0.2604], ["O", 0.5848, 0.7061, 0.7211], ["O", 0.4928, 0.0034, 0.884], ["Sn", 0.3915, 0.3624, 0.0791], ["O", 0.7178, 0.8253, 0.9107], ["Sn", 0.8093, 0.2063, 0.9512], ["Zr", 0.671, 0.5604, 0.3353], ["O", 0.2736, 0.0402, 0.6964], ["O", 0.7538, 0.5153, 0.1739], ["O", 0.3535, 0.3074, 0.2602], ["O", 0.2643, 0.6484, 0.1989]]}, "run_times": ["r²SCAN and HSE06 on the channel's crystal in our DFT code (8 atoms): 41 s on 16 vCPUs (AMD EPYC).", "melt, quench and vibrations of the glass with PET-MAD, 6 runs (111 atoms): 1,731 to 2,697 s each on 4 vCPUs (AMD EPYC).", "r²SCAN relaxation of the glass in our DFT code, 6 runs (111 atoms): 116 to 517 s each on 16 vCPUs (AMD EPYC, Intel Xeon).", "levels of the glass in our DFT code, once with HSE06 and twice with dielectric-dependent PBE0, 6 runs (111 atoms): 345 to 764 s each on 16 vCPUs (AMD EPYC, Intel Xeon).", "melt and quench of the insulator on the channel with PET-MAD, 10 runs (238 atoms): 561 to 1,138 s each on 16 vCPUs (AMD EPYC, Intel Xeon).", "r²SCAN relaxation of the stack in our DFT code, 10 runs (238 atoms): 282 to 430 s each on 16 vCPUs (AMD EPYC, Intel Xeon)."]}